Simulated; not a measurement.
{"formula": "Sr3NiPtO6", "space_group": "R-3c", "property": "magnetic ordering temperature, exchange couplings and magnons", "method": {"name": "r²SCAN+U (U = 2.4 eV on Ni) fit to collinear orders' energies, with a classical Monte Carlo", "program": "The DFT code and UppASD 6.0.2", "known_error": "On oxides and fluorides with a U it was mostly too low, and came within a quarter of the measured ordering temperature for 7 of 9 in our first test but only 1 of 11 in a second, where it gave 0.1 to 2 times the measured one, and it was far too high for a ferromagnetic iodide."}, "notes": ["These values belong to the calculated collinear order, which may well not be the real one, and another order would have others.", "The couplings are from the energies of collinear orders, with the relaxed crystal held. 11 runs were made, in cells of up to 44 atoms. The k-meshes have 16 to 32 points.", "The model leaves out anisotropy, which can hold a collinear order against a small gain.", "The Curie–Weiss temperature is much rougher than an ordering temperature, and can have the wrong sign where couplings compete.", "A coupling's neighbours are the number of such pairs that an atom of its first site has, on average.", "With the same couplings, quantum spins S would have mean-field and Curie–Weiss temperatures (S + 1)/S times as large as these classical ones.", "With a U the couplings and magnons may still be too strong. Classical spins order too low, which can hide that in the temperature.", "The values leave out spin–orbit coupling.", "The remaining notes are on the crystal's structure and ground state.", "In our tests on oxides of divalent Mn or Ni, the gap in r²SCAN with a U was mostly too narrow, by up to 1.8 eV.", "With spin–orbit coupling a gap in r²SCAN+U is usually too narrow, so it needn't be nearer the real one than the gap without.", "r²SCAN+U can choose the wrong magnetic order, or give one to a crystal that really has none."], "caution": "Some of these results are doubtful; see the notes after them.", "structure": {"cell": {"a": 9.59, "c": 11.201}, "sites": [["Sr", "18e", 0.3648, 0, 0.25], ["Ni", "6a", 0, 0, 0.25], ["Pt", "6b", 0, 0, 0], ["O", "36f", 0.0258, 0.1744, 0.3852]], "relaxed_in": "r²SCAN+U (U = 2.4 eV on Ni)", "starting_structure": "a calculated one from the Materials Project"}, "values": {"curie_temperature_K": null, "mean_field_temperature_K": null, "curie_weiss_temperature_K": -3.9, "model_keeps_the_order": false, "magnon_bandwidth_meV": null, "mean_spins_with_what_they_induce_μB": {"Ni": 2.0}, "chief_couplings": [{"pair": "Ni–Ni", "distance_Å": 5.6, "neighbours": 2, "J_meV": -0.29}, {"pair": "Ni–Ni", "distance_Å": 5.84, "neighbours": 6, "J_meV": 0.0}, {"pair": "Ni–Ni", "distance_Å": 6.68, "neighbours": 6, "J_meV": -0.03}, {"pair": "Ni–Ni", "distance_Å": 9.3, "neighbours": 6, "J_meV": -0.04}]}, "measured": ["Measurements find no magnetic order, down to 0.04 K, by muon spin relaxation, on a powder (Anand et al., arXiv:2310.15821, 2023)."], "ground_state": {"method": "r²SCAN+U", "program": "dft", "energy_above_hull_meV_per_atom": 0, "magnetic_order": "ferromagnetic", "kind_of_order_is_decided_in_this_method": false}, "notes_on_the_results": {"notes": ["They are fitted to E = −Σ J e·e over pairs of unit vectors, so a positive J favours parallel spins. There are 4 couplings, out to 9.3 Å, which take in those of longer bonds. The fit misses the energies by 0.00 meV per spin, where those energies span 0.86 meV per spin. One of the orders lies 0.86 meV per spin below the calculated order.", "All of one atom's couplings add up to: Ni −1.01 meV.", "Cooled in UppASD, the model ends in a spiral with a period of about 12 Å, 0.90 meV per spin below this order. In that state the Ni–Ni pairs at 5.60 Å that are parallel in this order have a mean cosine of −0.97, and the Ni–Ni pairs at 9.30 Å that are parallel in this order have a mean cosine of −0.74.", "In a classical Monte Carlo (UppASD) the cooled state orders at 1.7 K, against 3.1 K in mean field. Since that state isn't the collinear order that was calculated, neither of its temperatures is given as a value.", "The remaining notes are on the crystal's structure and ground state.", "The magnetic order is undecided, since the lowest states are too close to rank with confidence.", "The gap depends on the order: in r²SCAN+U and on the same k-points, another state, with opposed spins and no net moment, has a gap that is 0.13 eV wider."]}, "run_times": {"this_property": ["r²SCAN+U single point, 4 runs (spin-polarised): from 31 s (22 atoms, 32 k-points) to 1.9 min (44 atoms, 16 k-points) on 4 vCPUs (AMD EPYC), summing to 4.2 min.", "r²SCAN+U single point, 7 runs (44 atoms, 16 k-points, spin-polarised): 15 to 47 s each on 16 vCPUs, summing to 3.0 min.", "UppASD, classical Heisenberg Monte Carlo temperature scan with the model's ground state (2 spins and 20 couplings per cell, supercells of some thousands of spins): 88 s on 16 vCPUs (AMD EPYC).", "Together these used 89 vCPU-minutes."]}}